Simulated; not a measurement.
{"formula": "Ga2Se3", "space_group": "I4_1md", "property": "piezoelectric response", "method": {"name": "r²SCAN+rVV10, from the Berry phases and stresses of strained cells, the Born charges and the vibrations at Γ, at 0 K, with the response to a field in r²SCAN", "program": "dft", "known_error": "In our tests of r²SCAN on three crystals like wurtzite, d₃₃ was 2 to 20% from the measured one, and a soft crystal's coefficients, or those whose electrons' and atoms' parts largely cancel, can be much further off."}, "notes": ["The coefficients are the independent ones of one domain, in Voigt's notation, with x along a and y in the plane of a and b. e is for a held strain, and d for a free crystal. Both change sign in the inverted crystal.", "The remaining notes are on the crystal's structure and ground state.", "The gap in r²SCAN+rVV10 is typically 20 to 30% too narrow, by our tests."], "caution": "The crystal's structure or ground state is in some doubt; see the notes after the results.", "structure": {"cell": {"a": 7.072, "c": 10.95}, "sites": [["Ga", "8b", 0, 0.2328, 0], ["Se", "4a", 0, 0, 0.6212], ["Se", "8b", 0, 0.2454, 0.22]], "relaxed_in": "r²SCAN+rVV10", "starting_structure": "a calculated one from the Open Quantum Materials Database"}, "values": {"largest_longitudinal_e_C_per_m2": 0.09, "largest_longitudinal_d_pC_per_N": 1.7, "largest_shear_d_pC_per_N": 3.6, "size_of_hydrostatic_d_pC_per_N": 1.4, "largest_longitudinal_g_mV_m_per_N": 23.1, "largest_thickness_coupling_k2_percent": 0.2, "largest_shear_thickness_coupling_k2_percent": 0.4, "largest_clamped_film_e31f_C_per_m2": 0.1, "largest_harvesting_figure_GPa": 0.17, "e_C_per_m2": {"e15": -0.08, "e31": -0.1, "e33": 0.02}, "d_pC_per_N": {"d15": -3.6, "d31": -1.2, "d33": 1.1}, "elastic_constants_GPa": {"C11": 73.9, "C12": 14.6, "C13": 11.4, "C33": 47.1, "C44": 21.0, "C66": 6.5}}, "ground_state": {"method": "r²SCAN+rVV10", "program": "dft", "energy_above_hull_meV_per_atom": 27, "magnetic_order": "none"}, "notes_on_the_results": {"notes": ["The longitudinal e is largest in size along any direction 56° from c, at −0.09 C/m². Of that, +0.12 comes from the electrons with the atoms held, and −0.21 from the atoms' shifts, to which the vibration at 214 cm⁻¹ (67% Se and 33% Ga, by kinetic energy) gives −0.18.", "A plate's most nearly longitudinal thickness vibration has a coupling k² of up to 0.2%, with the plate's normal along (x, y, z) = (0.58, 0.58, 0.57). Along it, the static permittivity with the cell held is 8.1, and the stiffness against stretching is 52 GPa. A shear thickness vibration's k² is up to 0.4%, with the normal along any direction normal to c. Its motion is along (x, y, z) = (0.00, 0.00, 1.00) if the normal lies along x, with an e of 0.08 C/m² in size and a stiffness at zero field of 21.0 GPa. The static permittivity along that normal is 8.5.", "In a film that its substrate holds in the plane, the transverse coefficient e₃₁,f, which is the charge on its faces for a stretch in the plane, is up to 0.10 C/m² in size, with the film's normal along c. With that normal, e₃₁,f is −0.10 C/m² for any stretch in the plane. Of the −0.10, +0.33 comes from the electrons with the atoms held, and −0.43 from the atoms' shifts, to which the vibration at 230 cm⁻¹ (59% Se and 41% Ga, by kinetic energy) gives −0.54. The harvesting figure e₃₁,f²/ε is up to 0.17 GPa, with the normal along c, where the film's relative permittivity is 7.3.", "In size, the largest longitudinal d is 1.7 pC/N, along any direction 59° from c. The largest voltage coefficient g of a plate with electrodes on its faces, which is d over the free crystal's permittivity, both along its normal, is 23.1 mV m/N, along any direction 58° from c. The largest shear coefficient of any cut is 3.6 pC/N in size, with the field along any direction normal to c, and the shear in a plane that contains the field. The hydrostatic coefficient, which is the polarisation that an equal pressure on all sides gives, is 1.4 pC/N in size. For a field along the polar axis, in whichever sense gives the larger result, the least of the three principal strain coefficients is −1.1 pC/N.", "The remaining notes are on the crystal's structure and ground state.", "The crystal lies 27 meV per atom above another structure of this formula, a measured one (COD 2020137) in space group Cc."]}, "run_times": {"this_property": ["r²SCAN+rVV10 finite-difference Γ-point phonons with their ground state (10 atoms, 75 k-points): 52 s on 16 vCPUs (AMD EPYC).", "r²SCAN DFPT permittivity and Born charges with their ground state (10 atoms, 75 k-points, further k-points of its own for the field's response): 41 s on 16 vCPUs (AMD EPYC).", "r²SCAN+rVV10 single point with Berry-phase polarisation, 5 runs (10 atoms, 4×4×4 k-mesh): 68 s to 1.8 min each on 4 vCPUs (AMD EPYC), summing to 6.7 min.", "Together these used 52 vCPU-minutes."]}}